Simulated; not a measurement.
{"formula": "KMgF3", "space_group": "Pm-3m", "property": "the elastic constants, and the bulk, shear and Young's moduli, in a hybrid", "method": {"name": "small strains in a hybrid, starting from the crystal as relaxed in B3LYP", "program": "dft", "run_in": "B3LYP", "as_run": ["The DFT code strained the relaxed crystal in B3LYP. Its stresses are corrected for a coarse k-mesh by runs of r²SCAN."], "in_general": "The crystal is strained slightly along each independent direction, in the hybrid that relaxed it and its own magnetic order. Each cell's atoms are relaxed on a coarse k-mesh, and r²SCAN's change of stress on a fine one corrects for that, except in a magnetic or correlated insulator, or where a strain nearly closes r²SCAN's gap. The moduli are Hill's means at 0 K. The DFT code relaxes the crystal and each strained cell's atoms, and gives the stresses. Our own scripts combine them and fit the constants."}, "notes": ["The DFT code strained the relaxed crystal in B3LYP. Its stresses are corrected for a coarse k-mesh by runs of r²SCAN."], "values": {"bulk_modulus_in_GPa": 72, "shear_modulus_in_GPa": 46, "Young's_modulus_in_GPa": 114}, "structure": {"cell": {"a": 4.022}, "sites": [["K", "1a", 0, 0, 0], ["Mg", "1b", 0.5, 0.5, 0.5], ["F", "3c", 0, 0.5, 0.5]], "relaxed_in": "B3LYP", "starting_structure": "a measured one from the Crystallography Open Database"}, "notes_on_the_results": {"notes": ["Elastic constants in GPa (atoms relaxed under strains of about 1%): C₁₁ = 131, C₁₂ = 42.9, C₄₄ = 47.5.", "A polycrystal, by Hill's mean: bulk modulus 72.1 GPa, shear modulus 46.0 GPa, Young's modulus 114 GPa, Poisson's ratio 0.24.", "Held at the hybrid's lattice and not its own, and with its atoms relaxed, r²SCAN gives a bulk modulus of 67.8 GPa and a shear modulus of 47.1 GPa."]}, "run_times": {"this_calculation": ["r²SCAN relaxation in a fixed cell for the elastic constants, 3 runs (5 atoms, 7×7×7 k-mesh, 1 step): 2 to 5 s each on 4 vCPUs (AMD EPYC), summing to 12 s.", "B3LYP relaxation in a fixed cell for the elastic constants, 2 runs (5 atoms, 54 k-points, 1 step): 5 to 8 s each on 16 vCPUs.", "r²SCAN single point for the elastic constants, 4 runs (5 atoms): from 1 s (54 k-points) to 2 s (7×7×7 k-mesh) on 4 vCPUs (AMD EPYC), summing to 6 s.", "Together these used 4.7 vCPU-minutes."]}}